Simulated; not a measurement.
{"step": "MoO2Br2* + SiH3* → MoO2Br* + SiH3Br*", "face": "tetragonal MoSi₂(112)", "about": "Part of a network of reactions for the thermal atomic layer deposition of MoSi2 on itself. The slab was cut from the crystal at rev-vdW-DF2's lattice (a = 3.215, c = 7.867 Å), and is 8.3 Å thick, with its lowest 57% of atoms held and Si outermost. In rev-vdW-DF2 it had the lowest surface energy of 19 endings of 9 low-index faces that aren't polar, each in its smallest cell, at chemical potentials midway between those of the film's equilibria with its two neighbouring solids. In rev-vdW-DF2's tests of this slab with Cl, CO and an adatom, a finer k-mesh than the energies' moved an energy of adsorption by up to 0.02 eV (1.8%), a wider cell (where the site was the same) by 0.03 eV (2.3%), and more held layers by 0.09 eV (7.4%), where the percentages are of those energies' mean size. Its outer atoms shift off their symmetric places, in patterns that lie within 0.02 eV a cell of one another. The film is taken to be this form of the crystal, though it may grow in another, or be amorphous.", "method": "Plane-wave PAW DFT in our DFT code. rev-vdW-DF2 made the structures and vibrations, from starts that learned potentials proposed, and r²SCAN+rVV10, optB88-vdW and RPBE are single points on those structures. optB88-vdW is close kin to rev-vdW-DF2, so their agreement shows little, and RPBE has no dispersion, so it binds large fragments too weakly. A star marks what is adsorbed. Each fragment is alone in its cell on a clean face, where a film that grows is crowded and rough. Energies are electronic, with no zero-point energy unless they say so. The slab is Mo24Si60, with its lowest 48 atoms held, in a cell of 1.24 nm² by 25 Å, with a dipole correction. Its k-mesh is 2×2 shifted for structures and 3×3 for energies, which are extrapolated from a Gaussian smearing of 0.2 eV. Each energy had a search for lower electronic states. rev-vdW-DF2's also tested for a magnet, and the other methods have spin only where it found one. Wavenumbers are with the slab held still, so by the reduced mass the stretch of a bond to one of its atoms is too low, by up to about half where that atom is much the lighter. Reactants and products are each at their lowest found, and apart, from runs that aren't among those timed here. For a metal complex that any cycle doses, a whole silane, H2, O2, O3 and N2O, that is only among the forms in which it lands from the gas. Atoms count as bonded within 1.22 times the sum of their covalent radii plus 0.1 Å, and hollows of different stacking aren't told apart.", "search": "The learned potential PET-MAD began 18 scans and 40 guesses with the bonds half made, and refined the lowest, which it also tried at 24 other places. Another learned potential climbed from 32 copies of the lowest tops. DFT tried 3 of the lowest paths, and a lower one may exist. Moves between sites and conformers are taken to be faster than the step. One calculator jumped between all these structures, which is the likely cause of any warning on its trajectory's energy.", "known_errors": ["Against 15 barriers of small molecules on Ru, Rh, Ir and NiAl, derived from measurements (three are those of functionals that match molecular beams, one of them RPBE), the mean absolute error was 0.41 eV (46% of the mean size) in rev-vdW-DF2, 0.50 (55%) in r²SCAN+rVV10, 0.35 (39%) in optB88-vdW and 0.16 (18%) in RPBE. On average rev-vdW-DF2 put the 7 from the gas 0.56 eV (77%) too low, the 5 splittings on the surface 0.29 eV (31%) too low and the 3 recombinations 0.28 eV (22%) too high. In rev-vdW-DF2, 29 differences between them of over 0.2 eV (0.87 on average) were 58% off, and 86% had the right sign. So rev-vdW-DF2 missed our pass mark (0.2 eV and 25%, with differences under 50% off and 85% right in sign). RPBE met it. Trends between faces are barely tested. No measured case had a halogen, a precursor or a large ligand, or was on Mo or a silicide.", "In all 26 whole reactions that were checked against tabulated enthalpies (of metal halides, carbonyls and RuO₄), all four methods put the way from the gaseous precursor to the film too far uphill, by a mean 1.6 to 1.9 eV a molecule (47% to 57% of the mean size). Their spread doesn't show this error, and how it's shared among the steps is unknown.", "A random 162 steps were searched again on PET-MAD alone, about three times as hard and from another seed. In rev-vdW-DF2 its top was over 0.1 eV lower (about 14% of a typical barrier) in 24, and that much higher in 11. Only 10 of the lower ones were converged saddles that lead to the products, and those were at most 0.5 eV lower.", "As a test of the program alone, VASP made r²SCAN+rVV10 single points on the same structures for 1099 steps of smaller fragments without spin. Its barriers differed from our DFT code's by a mean 0.004 eV (0.6% of their mean size), and by at most 0.03."], "outcome": "The top is a saddle that was converged on DFT's forces, with a negative curvature along its mode. DFT relaxations from its two sides gave the structures before and after it. Those could stop at 0.05 eV/Å, so either may be a shelf and no true minimum.", "top_above_the_reactants_eV": {"rev-vdW-DF2": 1.05, "r²SCAN+rVV10": 1.1, "optB88-vdW": 1.06, "RPBE": 1.08, "range": "0.05 eV, 5% of their mean size (0.05 eV without RPBE)"}, "reaction_energy_eV": {"rev-vdW-DF2": 0.14, "r²SCAN+rVV10": 0.04, "optB88-vdW": 0.21, "RPBE": -0.1, "range": "0.31 eV, 253% of their mean size (0.17 eV without RPBE)", "signs": "differ, but only by RPBE's"}, "rates": {"about": "By transition-state theory, at kT/h over the highest in free energy of the top and the two sides, with no tunnelling, diffusion or count of equivalent paths. Where two fragments meet, a constant is per site, and is to be multiplied by both coverages. The adsorbate's atoms vibrate harmonically on a rigid slab, with imaginary modes and those under 50 cm⁻¹ raised to that, which understates the entropy of what is loosely bound.", "°C": [200, 300, 400], "forward": {"rev-vdW-DF2_zero_point_change_to_the_top_eV": 0.0, "rev-vdW-DF2_prefactor_over_the_top_at_300_°C_per_s": "9.2e+11", "log10_rate_constant_per_s": {"rev-vdW-DF2": [0.8, 2.7, 4.1], "r²SCAN+rVV10": [0.2, 2.3, 3.7], "optB88-vdW": [0.7, 2.7, 4.1], "RPBE": [0.5, 2.5, 3.9], "range": [0.6, 0.4, 0.4], "range_without_RPBE": [0.6, 0.4, 0.4]}}, "backward": {"rev-vdW-DF2_zero_point_change_to_the_top_eV": -0.02, "rev-vdW-DF2_prefactor_over_the_top_at_300_°C_per_s": "4.2e+11", "log10_rate_constant_per_s": {"rev-vdW-DF2": [2.1, 3.8, 5.0], "r²SCAN+rVV10": [0.6, 2.5, 3.9], "optB88-vdW": [2.8, 4.3, 5.4], "RPBE": [-0.8, 1.4, 2.9], "range": [3.6, 2.9, 2.5], "range_without_RPBE": [2.2, 1.8, 1.5]}}}, "in_rev-vdW-DF2": {"apart": {"MoO2Br2*": "Mo to 1 Mo and 3 Si; Br to 1 Si; O to 1 Si (×2)", "SiH3*": "Si to 1 Si", "MoO2Br*": "Mo to 2 Mo and 5 Si; O to 1 Si (×2)", "SiH3Br*": "no bond to the slab"}, "along_the_path": {"before": {"eV_against_the_top_on_the_structures_mesh": -0.87, "parting_Mo1–Br3_Å": 2.55, "forming_Br3–Si6_Å": 3.54, "bonded": "Mo to 1 Mo and 3 Si; Br to 1 Si; O to 1 Si (×2); Si to 1 Si"}, "top": {"eV_against_the_top_on_the_structures_mesh": 0.0, "parting_Mo1–Br3_Å": 2.79, "forming_Br3–Si6_Å": 2.68, "bonded": "Mo to 1 Mo and 3 Si; O to 1 Si (×2); Si to 1 Si"}, "after": {"eV_against_the_top_on_the_structures_mesh": -0.54, "parting_Mo1–Br3_Å": 3.61, "forming_Br3–Si6_Å": 2.24, "bonded": "Mo to 1 Mo and 3 Si; O to 1 Si (×2)"}}, "at_the_top": {"bonds_to_the_slab_Å": {"Mo1–Mo(s)": [2.62], "Mo1–Si(s)": [2.75, 2.76, 2.8], "O4–Si(s)": [1.64], "O5–Si(s)": [1.69], "Si6–Si(s)": [2.6]}, "own_bonds_Å": {"Mo1–Br2": 2.47, "Mo1–Br3": 2.79, "Mo1–O4": 2.01, "Mo1–O5": 1.9, "Br3–Si6": 2.68, "Si6–H7": 1.49, "Si6–H8": 1.49, "Si6–H9": 1.49}, "bader_charge_e": -1.67, "bader_charges_e": {"Mo1": 1.47, "Br2": -0.39, "Br3": -0.49, "O4": -1.35, "O5": -1.27, "Si6": 2.24, "H7": -0.62, "H8": -0.65, "H9": -0.62}, "work_function_eV": {"clean": 4.58, "with_it": 5.51}, "d_band_centre_of_the_bonded_atoms_when_clean_eV": -0.28, "largest_move_of_a_slab_atom_Å": 0.37, "wavenumbers_cm-1": "149i 38 47 60 73 87 106 115 147 160 179 208 226 241 258 461 540 616 624 635 686 735 808 848 2019 2165 2197", "structure_Å": "Mo1 0.00 0.00 1.44; Br2 -1.73 1.25 2.69; Br3 1.06 -1.36 3.64; O4 -1.13 -1.65 1.67; O5 1.65 0.89 1.72; Si6 1.49 -3.64 2.31; H7 0.23 -4.22 2.85; H8 1.54 -2.62 1.23; H9 2.75 -3.90 3.05; Mo(s) 0.20 -0.43 -1.13; Si(s) -0.71 1.97 -0.36; Si(s) 2.22 0.97 0.13; Si(s) -1.30 -2.09 0.10; Si(s) 1.78 -5.16 0.22"}}, "notes": ["SiH3Br* is taken as it lands from the gas, with no full bond from its Si to the slab. A form with one may be much lower, and may be the one in which it lands on another face."], "doubts": ["Some of these results are doubtful; see the notes after them."], "notes_on_the_results": {"doubts": ["MoO2Br* moves distant atoms of the slab by up to 0.41 Å, so its energy may include a change of the face itself."]}, "run_times": ["a search for a fragment's poses with the learned potential PET-MAD (89 atoms): 1,101 s on 16 vCPUs (AMD EPYC).", "a search for a step's saddles with the learned potential PET-MAD (93 atoms): 3,059 s on 16 vCPUs (AMD EPYC).", "rev-vdW-DF2 search for a saddle and its ends in our DFT code, with the learned potential PET-MAD choosing the steps, 2 runs (93 atoms): 549 to 922 s each on 16 vCPUs (AMD EPYC).", "rev-vdW-DF2 relaxation of a slab in our DFT code (84 atoms): 23 s on 16 vCPUs (AMD EPYC).", "rev-vdW-DF2 single point on a slab in our DFT code, with a search for lower electronic states, 3 runs (84 to 93 atoms): 16 to 314 s each on 16 vCPUs (AMD EPYC).", "r²SCAN+rVV10 single point on a slab in our DFT code, with a search for lower electronic states, 2 runs (84 to 93 atoms): 92 to 152 s each on 16 vCPUs (AMD EPYC).", "optB88-vdW single point on a slab in our DFT code, with a search for lower electronic states, 2 runs (84 to 93 atoms): 29 to 43 s each on 16 vCPUs (AMD EPYC).", "RPBE single point on a slab in our DFT code, with a search for lower electronic states, 2 runs (84 to 93 atoms): 41 to 44 s each on 16 vCPUs (AMD EPYC).", "searches for saddles and their ends with a learned potential, and not DFT (93 atoms): 47 s on one shared H100.", "rev-vdW-DF2 force constants of an adsorbate by finite differences in our DFT code, 2 runs (93 atoms): 319 to 486 s each on 16 vCPUs (AMD EPYC)."]}